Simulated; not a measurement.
{"formula": "W2TeSe2S", "space_group": "P3m1", "property": "relaxed structure and formation energy", "method": {"name": "r²SCAN+rVV10", "program": "our DFT code", "known_error": "On layered crystals in our tests, it missed measured formation enthalpies by 0.08 eV per atom and volumes by 1.9% on average. Its competing phases and elements may have used any of our builds. Put on one zero, their energies agreed within 0.13 meV per atom in nine of ten, but about one magnetic run in fifty ended in another state."}, "notes": ["A learned potential took the relaxation's first steps, and DFT finished it. No distortion of lower symmetry was looked for, except any that an order of spins or orbitals brings, so the crystal may be unstable against one.", "The values with spin–orbit coupling rest on a further run, with no atom moved. All the others leave it out. In our tests on six compounds, our DFT code and VASP differed by 0.01 eV per atom on average in the coupling's effect on the formation energy. The states at the Fermi level that it has with the coupling are averaged over about 0.1 eV.", "The hull is built from a list of measured and predicted phases of these elements, in the same method. Most of those were relaxed by a learned potential and then loosely by DFT, which in a few left the potential's cell as it was.", "In our tests the cohesive energies of 22 transition metals missed by 0.4 eV per atom on average, and a compound carries its elements' errors in proportion.", "A label such as W1 counts that element's sites, in the structure's order."], "caution": "Some of these results are doubtful; see the notes after them.", "structure": {"cell": {"a": 3.318, "c": 26.561}, "sites": [["W", "1a", 0, 0, 0], ["W", "1a", 0, 0, 0.4857], ["W", "1b", "1/3", "2/3", 0.2388], ["W", "1b", "1/3", "2/3", 0.7471], ["Te", "1a", 0, 0, 0.6759], ["Te", "1a", 0, 0, 0.8183], ["Se", "1a", 0, 0, 0.1763], ["Se", "1a", 0, 0, 0.3012], ["Se", "1b", "1/3", "2/3", 0.4232], ["Se", "1b", "1/3", "2/3", 0.5481], ["S", "1b", "1/3", "2/3", 0.057], ["S", "1b", "1/3", "2/3", 0.9429]], "relaxed_in": "r²SCAN+rVV10", "before_relaxation": {"source": "a calculated one from the Alexandria database", "space_group": "P3m1", "cell": {"a": 3.341, "c": 29.305}, "sites": [["W", "1a", 0, 0, 0], ["W", "1a", 0, 0, 0.4924], ["W", "1b", "1/3", "2/3", 0.2433], ["W", "1b", "1/3", "2/3", 0.7488], ["Te", "1a", 0, 0, 0.6836], ["Te", "1a", 0, 0, 0.814], ["Se", "1a", 0, 0, 0.1861], ["Se", "1a", 0, 0, 0.3004], ["Se", "1b", "1/3", "2/3", 0.4352], ["Se", "1b", "1/3", "2/3", 0.5496], ["S", "1b", "1/3", "2/3", 0.0519], ["S", "1b", "1/3", "2/3", 0.9481]]}}, "values": {"formation_energy_eV_per_atom": -0.511, "energy_above_hull_meV_per_atom": 54, "cohesive_energy_eV_per_atom": 5.14, "band_gap_eV": 0.05, "gap_is_direct": false, "least_direct_gap_eV": 0.16, "density_g_per_cm3": 8.99, "volume_Å3_per_atom": 21.11, "magnetic_order": "none", "formation_energy_with_spin_orbit_eV_per_atom": -0.485, "band_gap_with_spin_orbit_eV": 0.0, "states_at_fermi_level_with_spin_orbit_per_eV_per_atom": 0.03, "dimensions_of_bonding": 2, "is_polar": true, "nearest_neighbours_Å": {"W–S": 2.44, "W–Se": 2.53, "W–Te": 2.69}, "neighbours": {"W1": "6 S at 2.44 Å and 6 W at 3.32 Å [WS₆ trigonal prism]", "W2 and W3": "6 Se at 2.53 Å and 6 W at 3.32 Å [WSe₆ trigonal prism]", "W4": "6 Te at 2.69 Å and 6 W at 3.32 Å [WTe₆ trigonal prism]", "Te1 and Te2": "3 W at 2.69 Å", "Se1, Se2, Se3 and Se4": "3 W at 2.53 Å", "S1 and S2": "3 W at 2.44 Å"}, "lowest_mixture_of_other_formulas": [{"formula": "WSe2", "space_group": "P6_3/mmc", "share_of_atoms": 0.5, "formation_energy_eV_per_atom": -0.614, "structure_is_from": "the Materials Project"}, {"formula": "WS2", "space_group": "P6_3/mmc", "share_of_atoms": 0.25, "formation_energy_eV_per_atom": -0.916, "structure_is_from": "the Materials Project"}, {"formula": "WTe2", "space_group": "Pmn2_1", "share_of_atoms": 0.25, "formation_energy_eV_per_atom": -0.115, "structure_is_from": "the Materials Project"}], "energy_above_that_mixture_meV_per_atom": 54}, "notes_on_the_results": {"notes": ["With a gap as narrow as this crystal's, r²SCAN+rVV10 can put the wrong valley lowest, as it does in Ge.", "Through its 6 S, W1 shares edges with 6 W. Through their 6 Se, W2 and W3 each share edges with 6 W. Through its 6 Te, W4 shares edges with 6 W.", "The strongest bonds, judged by their lengths, form layers, and the shortest contact between those is Se–S at 3.70 Å.", "The formation energy is relative to bcc W, trigonal Te, trigonal Se and orthorhombic S₈.", "Another structure of this formula, one from the Materials Project in space group P3m1 too but with its atoms arranged differently, lies 19 meV per atom above the crystal.", "No lower state came from starting with parallel spins.", "The band gap is indirect, from M to K. The least direct gap lies at K.", "With spin–orbit coupling it has no gap, as the valence and conduction bands touch.", "In r²SCAN+rVV10, a gap as narrow as this crystal's is often half the real one, or less."]}, "run_times": {"relaxation_and_ground_state": ["The learned potential PET-MAD, first guess at the structure, which DFT may not use (12 atoms): 12 s on 4 vCPUs (AMD EPYC).", "Our DFT code, r²SCAN+rVV10 single point, 3 runs (12 atoms): from 17 s (144 k-points, light settings) to 20 s (144 k-points) on 4 vCPUs, summing to 56 s.", "Our DFT code, r²SCAN+rVV10 single point, 2 runs (12 atoms, 144 k-points, spin-polarised, light settings): 9 to 11 s each on 16 vCPUs (AMD EPYC).", "Our DFT code, r²SCAN+rVV10 relaxation, 3 runs (12 atoms): from 14 s (441 k-points, 2 steps) to 18 s (225 k-points, 5 steps) on 16 vCPUs (AMD EPYC), summing to 47 s.", "Our DFT code, r²SCAN+rVV10 single point with band energies, 2 runs (12 atoms, 225 k-points): 10 s (bands at 19 k-points) and 17 s (bands at 104 k-points) on 16 vCPUs (AMD EPYC).", "Our DFT code, r²SCAN+rVV10+SOC single point with band energies (12 atoms, 144 k-points, bands at 9 k-points): 18 s on 16 vCPUs (AMD EPYC).", "Our DFT code, r²SCAN+rVV10+SOC single point with density of states (12 atoms, 144 k-points, 1,152-point k-mesh for the density of states): 3.3 min on 16 vCPUs (AMD EPYC).", "Together these used 87 vCPU-minutes."]}}